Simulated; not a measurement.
{"series": "Co_W in monolayer WS₂", "what_changes": "the biaxial strain", "about": "These values are gathered from the members' own records, and the series may have further members that aren't given here. A pair of members is compared in the methods that have both. The methods disagree on it if two put it in opposite orders, each by more than any stated margin, and it's otherwise too close to tell if one is within that margin. Signs are counted likewise. A percentage is null where the mean size is within the margin. Agreement between methods doesn't show that they're right.", "quantities": [{"quantity": "the neutral defect's formation energy, with every element from its own phase, in eV", "methods_and_checks": ["Plane-wave DFT, of single defects or pairs in free-standing monolayers, in cells of 72 to 252 sites at Γ, with no spin–orbit coupling. Each charge's lowest shape and spin was searched for, and charged cells are corrected to a lone defect. HSE06, r²SCAN+rVV10 and rev-vdW-DF2 are relaxed on their own lattices. The screened hybrid, whose exact exchange follows the sheet's screening, is a single point on HSE06's structure. X_Y is X on a site of Y, v a vacancy, ad an adatom and i an interstitial. The levels missed their lab check, by about 15% of the gap against 12 that were measured on substrates, and ordered those no better than chance. HSE06's type of doping was right in 24 of 26 cases. No formation energy was checked against a measurement."], "members": [{"member": "-2%", "note": "Its reservoir is a metal that HSE06 suits poorly.", "HSE06": 4.25, "r²SCAN+rVV10": 3.98, "rev-vdW-DF2": 3.97}, {"member": "0%", "note": "Its reservoir is a metal that HSE06 suits poorly.", "HSE06": 4.09, "r²SCAN+rVV10": 3.9, "rev-vdW-DF2": 3.94}, {"member": "+2%", "note": "Its reservoir is a metal that HSE06 suits poorly.", "HSE06": 3.82, "r²SCAN+rVV10": 3.75, "rev-vdW-DF2": 3.85}, {"member": "+4%", "note": "Its reservoir is a metal that HSE06 suits poorly.", "HSE06": 3.45, "r²SCAN+rVV10": 3.53, "rev-vdW-DF2": 3.7}], "agreement": {"margin": 0.1, "all methods": {"on_each_member's_sign": {"agree": 4, "disagree": 0}, "on_each_pair's_order": {"agree": 4, "disagree": 0, "too_close_to_tell": 2}}, "r²SCAN+rVV10 against HSE06": {"on_each_member's_sign": {"agree": 4, "disagree": 0}, "on_each_pair's_order": {"agree": 5, "disagree": 0, "too_close_to_tell": 1}, "mean_difference": -0.113, "mean_absolute_difference_as_percent_of_the_mean_size": 3.9, "mean_absolute_difference_in_changes_between_members_as_percent_of_their_mean_size": 43.8}, "rev-vdW-DF2 against HSE06": {"on_each_member's_sign": {"agree": 4, "disagree": 0}, "on_each_pair's_order": {"agree": 4, "disagree": 0, "too_close_to_tell": 2}, "mean_difference": -0.0375, "mean_absolute_difference_as_percent_of_the_mean_size": 4.5, "mean_absolute_difference_in_changes_between_members_as_percent_of_their_mean_size": 66.3}}}, {"quantity": "the (+1/0) level, in eV above the middle of each method's own gap", "methods_and_checks": ["Plane-wave DFT, of single defects or pairs in free-standing monolayers, in cells of 72 to 252 sites at Γ, with no spin–orbit coupling. Each charge's lowest shape and spin was searched for, and charged cells are corrected to a lone defect. HSE06, r²SCAN+rVV10 and rev-vdW-DF2 are relaxed on their own lattices. The screened hybrid, whose exact exchange follows the sheet's screening, is a single point on HSE06's structure. X_Y is X on a site of Y, v a vacancy, ad an adatom and i an interstitial. The levels missed their lab check, by about 15% of the gap against 12 that were measured on substrates, and ordered those no better than chance. HSE06's type of doping was right in 24 of 26 cases. No formation energy was checked against a measurement."], "members": [{"member": "-2%", "note": "HSE06's gap is 2.55 eV.", "HSE06": -0.88, "screened hybrid": -0.82, "r²SCAN+rVV10": -0.77, "rev-vdW-DF2": -0.65}, {"member": "0%", "note": "HSE06's gap is 2.36 eV.", "HSE06": -0.81, "screened hybrid": -0.76, "r²SCAN+rVV10": -0.72, "rev-vdW-DF2": -0.66}, {"member": "+2%", "note": "HSE06's gap is 1.87 eV.", "HSE06": -0.77, "screened hybrid": -0.73, "r²SCAN+rVV10": -0.71, "rev-vdW-DF2": -0.64}, {"member": "+4%", "note": "HSE06's gap is 1.38 eV.", "HSE06": -0.76, "screened hybrid": -0.73, "r²SCAN+rVV10": -0.71, "rev-vdW-DF2": -0.65}], "agreement": {"margin": 0.1, "all methods": {"on_each_member's_sign": {"agree": 4, "disagree": 0}, "on_each_pair's_order": {"agree": 0, "disagree": 0, "too_close_to_tell": 6}}, "screened hybrid against HSE06": {"on_each_member's_sign": {"agree": 4, "disagree": 0}, "on_each_pair's_order": {"agree": 0, "disagree": 0, "too_close_to_tell": 6}, "mean_difference": 0.045, "mean_absolute_difference_as_percent_of_the_mean_size": 5.6, "mean_absolute_difference_in_changes_between_members_as_percent_of_their_mean_size": null}, "r²SCAN+rVV10 against HSE06": {"on_each_member's_sign": {"agree": 4, "disagree": 0}, "on_each_pair's_order": {"agree": 0, "disagree": 0, "too_close_to_tell": 6}, "mean_difference": 0.0775, "mean_absolute_difference_as_percent_of_the_mean_size": 9.6, "mean_absolute_difference_in_changes_between_members_as_percent_of_their_mean_size": null}, "rev-vdW-DF2 against HSE06": {"on_each_member's_sign": {"agree": 4, "disagree": 0}, "on_each_pair's_order": {"agree": 0, "disagree": 0, "too_close_to_tell": 6}, "mean_difference": 0.155, "mean_absolute_difference_as_percent_of_the_mean_size": 19.3, "mean_absolute_difference_in_changes_between_members_as_percent_of_their_mean_size": null}}}, {"quantity": "the (0/-1) level, in eV above the middle of each method's own gap", "methods_and_checks": ["Plane-wave DFT, of single defects or pairs in free-standing monolayers, in cells of 72 to 252 sites at Γ, with no spin–orbit coupling. Each charge's lowest shape and spin was searched for, and charged cells are corrected to a lone defect. HSE06, r²SCAN+rVV10 and rev-vdW-DF2 are relaxed on their own lattices. The screened hybrid, whose exact exchange follows the sheet's screening, is a single point on HSE06's structure. X_Y is X on a site of Y, v a vacancy, ad an adatom and i an interstitial. The levels missed their lab check, by about 15% of the gap against 12 that were measured on substrates, and ordered those no better than chance. HSE06's type of doping was right in 24 of 26 cases. No formation energy was checked against a measurement."], "members": [{"member": "-2%", "note": "HSE06's gap is 2.55 eV.", "HSE06": 0.16, "screened hybrid": 0.21, "r²SCAN+rVV10": 0.26, "rev-vdW-DF2": 0.38}, {"member": "0%", "note": "HSE06's gap is 2.36 eV.", "HSE06": 0.22, "screened hybrid": 0.26, "r²SCAN+rVV10": 0.29, "rev-vdW-DF2": 0.35}, {"member": "+2%", "note": "HSE06's gap is 1.87 eV.", "HSE06": 0.23, "screened hybrid": 0.26, "r²SCAN+rVV10": 0.25, "rev-vdW-DF2": 0.34}, {"member": "+4%", "note": "HSE06's gap is 1.38 eV.", "HSE06": 0.19, "screened hybrid": 0.22, "r²SCAN+rVV10": 0.2, "rev-vdW-DF2": 0.27}], "agreement": {"margin": 0.1, "all methods": {"on_each_member's_sign": {"agree": 4, "disagree": 0}, "on_each_pair's_order": {"agree": 0, "disagree": 0, "too_close_to_tell": 6}}, "screened hybrid against HSE06": {"on_each_member's_sign": {"agree": 4, "disagree": 0}, "on_each_pair's_order": {"agree": 0, "disagree": 0, "too_close_to_tell": 6}, "mean_difference": 0.0375, "mean_absolute_difference_as_percent_of_the_mean_size": 18.8, "mean_absolute_difference_in_changes_between_members_as_percent_of_their_mean_size": null}, "r²SCAN+rVV10 against HSE06": {"on_each_member's_sign": {"agree": 4, "disagree": 0}, "on_each_pair's_order": {"agree": 0, "disagree": 0, "too_close_to_tell": 6}, "mean_difference": 0.05, "mean_absolute_difference_as_percent_of_the_mean_size": 25.0, "mean_absolute_difference_in_changes_between_members_as_percent_of_their_mean_size": null}, "rev-vdW-DF2 against HSE06": {"on_each_member's_sign": {"agree": 4, "disagree": 0}, "on_each_pair's_order": {"agree": 0, "disagree": 0, "too_close_to_tell": 6}, "mean_difference": 0.135, "mean_absolute_difference_as_percent_of_the_mean_size": 67.5, "mean_absolute_difference_in_changes_between_members_as_percent_of_their_mean_size": null}}}]}